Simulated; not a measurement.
{"material": "amorphous SiO₂/largely crystalline HfO₂ with an oxide layer of 50% Li and 50% Mg", "family": "dipole layers between amorphous silica and largely crystalline hafnia", "design": {"dopant": "Li", "codopant": "Mg", "share": 50}, "added_cations_1e14_per_cm2": {"Li": 3.63, "Mg": 3.63}, "method": "Learned potentials made this structure. NEP89 quenched the two films, and PET-MAD relaxed them, and then, with every mass set to 25 u, melted the middle of the stack at 5000 K, held it at 3200 K for 4.5 ps, cooled it to 1400 K in 9 ps and then to 100 K, and relaxed it. r²SCAN in our DFT code at 500 eV (PAW, Γ point, dipole correction) then relaxed it for up to 12 steps, towards 0.12 eV/Å. Atoms tagged 0 stayed where the potentials put them, and those tagged 2 moved as one body. The undoped stacks' and crystalline oxides' values were calculated beforehand in our DFT code, with the same PAW files. A threshold shift is the vacuum step of a blank, which is the same stack with a layer of HfO₂, less this stack's.", "check_against_measurements": {"summary": "This method missed its check against measured shifts twice. At first, against the stack with no layer, only three of La, Al, Y, Mg and Sc had the right sign, where four were asked. The blank was brought in after that, and Ti, Ta, Sr and three lanthanides were tried, the last with Y standing in for them in the melt. Differences between layers were then 0.32 V off (root mean square), where 0.25 was allowed and predicting no change gives 0.44. Against the blank, ten of the 11 shifts were too negative, and two of the three measured as positive weren't reproduced. The most negative shift was about twice the largest reported for it, and for the four new elements with negative measured shifts, differences were no better than predicting none. So the check supports a large change's direction, and not its size. Most measured doses are unknown, and two values are inferred from abstracts. The other elements, and the gap, thickness and energy, are unchecked.", "properties": {"threshold shift": {"bar": "missed, with differences between layers 0.32 V off, where 0.25 was allowed and predicting no change gives 0.44, and two of three measured positive shifts not reproduced", "least_change_taken_as_resolved": "0.75 V"}}}, "limits": "There is no silicon channel, gate metal or fixed charge, and the layer was put at the interface by hand. The potentials have no explicit long-range electrostatics. PET-MAD's energies favour large dipoles more than r²SCAN's do, so it probably exaggerates differences between layers. The slab's free faces can set its gap. The melt's height is fixed by an assumed volume for each oxide, which the added thickness mostly repeats.", "zero_of_the_shifts": "The blank only adds HfO₂ to HfO₂, which should shift nothing, yet its vacuum step lies 0.26 ± 0.05 V from that of the stack with no layer, for an unknown cause. So the zero of these shifts is unsure by about that much, and those from the blank were mostly more negative than the measured ones.", "cells": 128, "threshold_shift_V": {"mean": -0.678, "standard_error": 0.085}, "added_thickness_angstrom": {"mean": 1.218, "standard_error": 0.022}, "slab_gap_r2SCAN_plus_HSE06_opening_eV": {"mean": 4.847, "standard_error": 0.048}, "energy_per_cation_from_crystalline_oxide_eV": {"mean": -0.302, "standard_error": 0.032}, "single_cells_shifts_V": [-1.42, -1.76, -1.05, -3.14, -0.24, 0.41, -0.34, -0.65, -0.82, -1.85, -0.37, -1.26, -3.43, -1.46, 0.03, -1.04, -1.43, -0.77, -1.2, -0.65, -0.86, -1.41, -0.8, -0.53, -0.12, 0.82, -1.06, -2.4, -1.38, -0.01, -1.04, -1.36, 0.55, -0.44, 0.58, -3.04, -2.83, -0.78, -2.2, -0.61, -0.76, -0.89, -1.66, -1.38, -0.73, -1.51, -0.3, 0.84, -0.2, -0.07, -1.57, -2.25, -0.16, -0.09, 0.84, -1.65, -1.75, -1.54, 0.23, -2.15, -1.57, -1.44, -0.97, -0.8, -1.13, -0.18, -0.56, -2.03, -2.22, -0.57, 0.35, 0.58, 1.22, -0.38, -2.08, 0.45, -0.91, -0.92, 0.37, -0.15, 0.18, 0.45, -0.9, -1.67, -0.18, 0.55, 1.37, -1.25, -1.26, -0.42, -1.01, -0.94, -0.35, 0.9, -0.66, 0.3, -1.0, -0.5, 0.4, -0.75, -0.76, -1.51, -0.29, -2.67, 0.97, 0.64, 0.97, -0.37, -0.25, 0.22, 0.35, -1.65, 0.47, 0.0, 0.88, -0.61, 0.05, -1.01, 0.08, -1.86, -0.91, -0.31, -0.15, -0.05, -1.04, -0.02, -0.59, 0.3], "report": "Means over 128 cells, each ± its standard error. Of its oxygens, 63% also bind Si and 54% Hf. Its depths have a standard deviation of 2.6 Å.\nMg: effective coordination number 4.1, with Mg–O bonds of 2.01 Å. Of its oxygens, 57% also bind Si and 59% Hf. Its depths have a standard deviation of 2.0 Å.\nAgainst the stack with no layer, Si–O–Si bridges change by −2.8 ± 0.2 a cell, and oxygens on just one Si by +5.8 ± 0.3. Against the blank, whose HfO₂ itself opens about two bridges, they change by −0.8 ± 0.2 and +1.7 ± 0.3.\nThickness added to the stack with no layer: +1.22 ± 0.02 Å. The melt was held 1.22 Å taller, by an assumed 16.8 Å³ for each added cation with its oxygen, so this thickness mostly repeats an input.\nGap of the whole slab: 4.85 ± 0.05 eV, against 5.09 in the blank. It is r²SCAN's mean of 3.85 eV, plus the 1.00 eV that HSE06 adds in 4 of the cells.\nIn r²SCAN the highest filled state lies 94% on O, with 35% in the two unmelted outer layers. In r²SCAN the lowest empty state lies 47% on O, 43% on Hf, 7% on Si, with 67% in the two unmelted outer layers. A state's shares are as our DFT code divides it among the atoms, and another division would give other shares.\nEnergy to take in a cation from Li₂O (space group 225, relaxed in r²SCAN in VASP) and MgO (space group 225, relaxed in r²SCAN in VASP): −0.30 ± 0.03 eV. It includes what the fast quench leaves in the glass.\nr²SCAN's root mean square force on the melted atoms was 0.20 eV/Å before it relaxed them. The largest force left in a cell has a median of 0.10 eV/Å, and is at most 1.28.", "run_times": ["melt and quench of 2 cells with the learned potential PET-MAD, 64 runs (158 atoms): 2,810 to 4,881 s each on 4 vCPUs (AMD EPYC, Intel Xeon).", "r²SCAN relaxation in our DFT code, 128 runs (158 atoms): 86 to 916 s each on 16 vCPUs (AMD EPYC, Intel Xeon).", "HSE06 single point in our DFT code, 4 runs (158 atoms): 367 to 1,049 s each on 16 vCPUs (AMD EPYC, Intel Xeon)."]}